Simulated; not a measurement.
{"material": "amorphous Zr₀.₆Si₀.₄O₁.₄₅N₀.₃₆ on 4H-SiC", "family": "amorphous insulators on GaN and silicon carbide", "design": {"channel": "4H-SiC", "host": "Zr", "guest": "Si", "share": 0.4, "nitrogen": 0.2}, "what": "one periodic stack of amorphous Zr₀.₆Si₀.₄O₁.₄₅N₀.₃₆ and 4H-SiC(0001), with two interfaces", "formula": "Zr21C120H24N14O61Si134", "method": "Quenched from the melt with the learned potential PET-MAD, and partly relaxed in r²SCAN with the channel's inner planes held. The barriers use this stack's line-up, HSE06 edges for the channel, and dielectric-dependent PBE0 edges for the vibrating glass. The channel is two mirrored halves, whose backs are capped with hydrogen and face each other across a gap.", "check_against_measurements": {"summary": "Barriers for holes were compared with 18 photoemission values from three groups, mostly of simple oxides on GaN. A change of insulator within one group's values was 0.63 eV off, against 1.03 eV for predicting no change, but among the metal oxides alone it was hardly better than predicting no change. Barriers for electrons failed the same check (1.6 eV off, no better than no change), and oxynitrides, the interface's own dipole and the other properties are unchecked.", "properties": {"barrier for holes": {"bar": "missed, with an error in a change of 0.63 eV, where 0.5 was allowed and predicting no change gives 1.03", "least_change_taken_as_resolved": "0.65 eV"}}, "failed": {"barrier for electrons": "an error in a change of 1.63 eV, against a bar of 0.50 and 1.60 for predicting no change"}}, "known_limit": "Against 12 measured cases on GaN and SiC, ten of this method's conduction edges were within about 0.8 eV, as often high as low. MgO's was about 3 eV too low, and that of an oxide of Al and Ti 1.5 eV too high. So a change in the barrier for electrons between insulators was no better than predicting none.", "caveats": ["By our own rule, a cell is partly crystallised if its cations' strongest Bragg peak is over half a perfect crystal's. Glassy ones have 0.15 to 0.4 of it, and some lie between.", "The hybrid's gaps of these glasses can miss those of real films by about 2 eV either way. Silica's is 9.9 eV against a measured 8.9 (Afanas'ev and Stesmans, 2000), and MgO's barriers on GaN are 2.3 eV for holes and 0.1 for electrons, against a measured 1.2 and 2.8 (Supardan and colleagues, 2019)."], "quench_ps": 13.8, "partly_crystallised": false, "strongest_bragg_peak_of_the_cations": 0.312, "barriers_ev": {"electrons": 0.916, "holes": 1.353}, "r2scan_gap_at_one_k_point_ev": 0.344, "largest_force_left_ev_angstrom": 0.103, "structure_from_learned_potential": {"lattice_angstrom": [[9.228, 5.328, 0.0], [-9.228, 5.328, 0.0], [0.0, 0.0, 44.89]], "sites_fractional": [["Si", 1.0, 0.5009, 0.6088], ["Si", 0.1635, 0.8328, 0.6111], ["Si", 0.9976, 0.0016, 0.6094], ["Si", 0.165, 0.3397, 0.6093], ["Si", 0.3345, 0.6679, 0.6093], ["Si", 0.3304, 0.163, 0.6107], ["Si", 0.4982, 0.4999, 0.6106], ["Si", 0.6743, 0.8394, 0.6127], ["Si", 0.4992, 0.001, 0.613], ["Si", 0.6606, 0.3281, 0.6114], ["Si", 0.8297, 0.6606, 0.6142], ["Si", 0.8337, 0.1715, 0.6097], ["C", 0.1672, 0.6689, 0.5963], ["C", 0.3322, 0.9985, 0.5973], ["C", 0.166, 0.1689, 0.5971], ["C", 0.3341, 0.5023, 0.5955], ["C", 0.5036, 0.8362, 0.5981], ["C", 0.4965, 0.3314, 0.5968], ["C", 0.6673, 0.6681, 0.5984], ["C", 0.8337, 0.0019, 0.5957], ["C", 0.6624, 0.165, 0.5966], ["C", 0.8298, 0.4972, 0.5972], ["C", 0.9959, 0.8317, 0.5976], ["C", 0.0001, 0.3368, 0.5949], ["Si", 0.1668, 0.6672, 0.5543], ["Si", 0.3336, 0.9999, 0.5549], ["Si", 0.1666, 0.167, 0.5545], ["Si", 0.3337, 0.5006, 0.554], ["Si", 0.5015, 0.8345, 0.5552], ["Si", 0.4995, 0.3328, 0.5547], ["Si", 0.6673, 0.6675, 0.5555], ["Si", 0.8329, 0.9996, 0.5542], ["Si", 0.6654, 0.1661, 0.5548], ["Si", 0.8321, 0.4993, 0.5549], ["Si", 0.9984, 0.8324, 0.555], ["Si", 0.9999, 0.3339, 0.5537], ["C", 0.1667, 0.5, 0.5405], ["C", 0.3333, 0.8333, 0.5405], ["C", 0.1667, 1.0, 0.5405], ["C", 0.3333, 0.3333, 0.5405], ["C", 0.5, 0.6667, 0.5405], ["C", 0.5, 0.1667, 0.5405], ["C", 0.6667, 0.5, 0.5405], ["C", 0.8333, 0.8333, 0.5405], ["C", 0.6667, 1.0, 0.5405], ["C", 0.8333, 0.3333, 0.5405], ["C", 0.0, 0.6667, 0.5405], ["C", 0.0, 0.1667, 0.5405], ["Si", 0.1667, 0.5, 0.4983], ["Si", 0.3333, 0.8333, 0.4983], ["Si", 0.1667, 1.0, 0.4983], ["Si", 0.3333, 0.3333, 0.4983], ["Si", 0.5, 0.6667, 0.4983], ["Si", 0.5, 0.1667, 0.4983], ["Si", 0.6667, 0.5, 0.4983], ["Si", 0.8333, 0.8333, 0.4983], ["Si", 0.6667, 1.0, 0.4983], ["Si", 0.8333, 0.3333, 0.4983], ["Si", 0.0, 0.6667, 0.4983], ["Si", 0.0, 0.1667, 0.4983], ["C", 0.1667, 0.6667, 0.4842], ["C", 0.3333, 0.0, 0.4842], ["C", 0.1667, 0.1667, 0.4842], ["C", 0.3333, 0.5, 0.4842], ["C", 0.5, 0.8333, 0.4842], ["C", 0.5, 0.3333, 0.4842], ["C", 0.6667, 0.6667, 0.4842], ["C", 0.8333, 0.0, 0.4842], ["C", 0.6667, 0.1667, 0.4842], ["C", 0.8333, 0.5, 0.4842], ["C", 0.0, 0.8333, 0.4842], ["C", 0.0, 0.3333, 0.4842], ["Si", 0.1667, 0.6667, 0.4422], ["Si", 0.3333, 0.0, 0.4422], ["Si", 0.1667, 0.1667, 0.4422], ["Si", 0.3333, 0.5, 0.4422], ["Si", 0.5, 0.8333, 0.4422], ["Si", 0.5, 0.3333, 0.4422], ["Si", 0.6667, 0.6667, 0.4422], ["Si", 0.8333, 0.0, 0.4422], ["Si", 0.6667, 0.1667, 0.4422], ["Si", 0.8333, 0.5, 0.4422], ["Si", 0.0, 0.8333, 0.4422], ["Si", 0.0, 0.3333, 0.4422], ["C", 1.0, 0.5, 0.4283], ["C", 0.1667, 0.8333, 0.4283], ["C", 0.0, 0.0, 0.4283], ["C", 0.1667, 0.3333, 0.4283], ["C", 0.3333, 0.6667, 0.4283], ["C", 0.3333, 0.1667, 0.4283], ["C", 0.5, 0.5, 0.4283], ["C", 0.6667, 0.8333, 0.4283], ["C", 0.5, 1.0, 0.4283], ["C", 0.6667, 0.3333, 0.4283], ["C", 0.8333, 0.6667, 0.4283], ["C", 0.8333, 0.1667, 0.4283], ["Si", 1.0, 0.5, 0.3861], ["Si", 0.1667, 0.8333, 0.3861], ["Si", 0.0, 0.0, 0.3861], ["Si", 0.1667, 0.3333, 0.3861], ["Si", 0.3333, 0.6667, 0.3861], ["Si", 0.3333, 0.1667, 0.3861], ["Si", 0.5, 0.5, 0.3861], ["Si", 0.6667, 0.8333, 0.3861], ["Si", 0.5, 1.0, 0.3861], ["Si", 0.6667, 0.3333, 0.3861], ["Si", 0.8333, 0.6667, 0.3861], ["Si", 0.8333, 0.1667, 0.3861], ["C", 0.1667, 0.6667, 0.3721], ["C", 0.3333, 0.0, 0.3721], ["C", 0.1667, 0.1667, 0.3721], ["C", 0.3333, 0.5, 0.3721], ["C", 0.5, 0.8333, 0.3721], ["C", 0.5, 0.3333, 0.3721], ["C", 0.6667, 0.6667, 0.3721], ["C", 0.8333, 0.0, 0.3721], ["C", 0.6667, 0.1667, 0.3721], ["C", 0.8333, 0.5, 0.3721], ["C", 0.0, 0.8333, 0.3721], ["C", 0.0, 0.3333, 0.3721], ["H", 0.1667, 0.6667, 0.3482], ["H", 0.3333, 0.0, 0.3482], ["H", 0.1667, 0.1667, 0.3482], ["H", 0.3333, 0.5, 0.3482], ["H", 0.5, 0.8333, 0.3482], ["H", 0.5, 0.3333, 0.3482], ["H", 0.6667, 0.6667, 0.3482], ["H", 0.8333, 0.0, 0.3482], ["H", 0.6667, 0.1667, 0.3482], ["H", 0.8333, 0.5, 0.3482], ["H", 0.0, 0.8333, 0.3482], ["H", 0.0, 0.3333, 0.3482], ["Si", 0.9984, 0.5008, 0.9997], ["Si", 0.1653, 0.8335, 0.999], ["Si", 0.0049, 0.0021, 0.9954], ["Si", 0.1622, 0.3357, 0.9992], ["Si", 0.3358, 0.6724, 0.9974], ["Si", 0.3371, 0.1766, 0.9979], ["Si", 0.4999, 0.5022, 0.0022], ["Si", 0.669, 0.8382, 0.9994], ["Si", 0.5029, 0.0065, 0.0031], ["Si", 0.667, 0.3377, 0.0019], ["Si", 0.8344, 0.6702, 0.0012], ["Si", 0.8344, 0.1698, 0.9993], ["C", 0.1682, 0.6688, 0.0131], ["C", 0.3317, 0.0044, 0.0129], ["C", 0.1673, 0.1696, 0.0125], ["C", 0.3307, 0.5032, 0.0135], ["C", 0.5013, 0.8357, 0.0145], ["C", 0.5003, 0.3359, 0.0155], ["C", 0.6676, 0.6715, 0.0145], ["C", 0.8376, 0.003, 0.0124], ["C", 0.6703, 0.1718, 0.0151], ["C", 0.8341, 0.5033, 0.0148], ["C", 0.0021, 0.8377, 0.0139], ["C", 0.9986, 0.3351, 0.0146], ["Si", 0.1672, 0.667, 0.0553], ["Si", 0.3328, 0.0008, 0.0555], ["Si", 0.1665, 0.1667, 0.0549], ["Si", 0.3321, 0.5006, 0.0556], ["Si", 0.5, 0.8336, 0.056], ["Si", 0.4994, 0.3332, 0.0566], ["Si", 0.6671, 0.6681, 0.0562], ["Si", 0.8349, 0.0005, 0.055], ["Si", 0.6673, 0.167, 0.0565], ["Si", 0.8338, 0.5006, 0.0563], ["Si", 0.0008, 0.835, 0.0556], ["Si", 0.9998, 0.3334, 0.056], ["C", 0.1667, 0.5, 0.07], ["C", 0.3333, 0.8333, 0.07], ["C", 0.1667, 1.0, 0.07], ["C", 0.3333, 0.3333, 0.07], ["C", 0.5, 0.6667, 0.07], ["C", 0.5, 0.1667, 0.07], ["C", 0.6667, 0.5, 0.07], ["C", 0.8333, 0.8333, 0.07], ["C", 0.6667, 1.0, 0.07], ["C", 0.8333, 0.3333, 0.07], ["C", 0.0, 0.6667, 0.07], ["C", 0.0, 0.1667, 0.07], ["Si", 0.1667, 0.5, 0.1122], ["Si", 0.3333, 0.8333, 0.1122], ["Si", 0.1667, 1.0, 0.1122], ["Si", 0.3333, 0.3333, 0.1122], ["Si", 0.5, 0.6667, 0.1122], ["Si", 0.5, 0.1667, 0.1122], ["Si", 0.6667, 0.5, 0.1122], ["Si", 0.8333, 0.8333, 0.1122], ["Si", 0.6667, 1.0, 0.1122], ["Si", 0.8333, 0.3333, 0.1122], ["Si", 0.0, 0.6667, 0.1122], ["Si", 0.0, 0.1667, 0.1122], ["C", 0.1667, 0.6667, 0.1262], ["C", 0.3333, 0.0, 0.1262], ["C", 0.1667, 0.1667, 0.1262], ["C", 0.3333, 0.5, 0.1262], ["C", 0.5, 0.8333, 0.1262], ["C", 0.5, 0.3333, 0.1262], ["C", 0.6667, 0.6667, 0.1262], ["C", 0.8333, 0.0, 0.1262], ["C", 0.6667, 0.1667, 0.1262], ["C", 0.8333, 0.5, 0.1262], ["C", 0.0, 0.8333, 0.1262], ["C", 0.0, 0.3333, 0.1262], ["Si", 0.1667, 0.6667, 0.1683], ["Si", 0.3333, 0.0, 0.1683], ["Si", 0.1667, 0.1667, 0.1683], ["Si", 0.3333, 0.5, 0.1683], ["Si", 0.5, 0.8333, 0.1683], ["Si", 0.5, 0.3333, 0.1683], ["Si", 0.6667, 0.6667, 0.1683], ["Si", 0.8333, 0.0, 0.1683], ["Si", 0.6667, 0.1667, 0.1683], ["Si", 0.8333, 0.5, 0.1683], ["Si", 0.0, 0.8333, 0.1683], ["Si", 0.0, 0.3333, 0.1683], ["C", 1.0, 0.5, 0.1822], ["C", 0.1667, 0.8333, 0.1822], ["C", 0.0, 0.0, 0.1822], ["C", 0.1667, 0.3333, 0.1822], ["C", 0.3333, 0.6667, 0.1822], ["C", 0.3333, 0.1667, 0.1822], ["C", 0.5, 0.5, 0.1822], ["C", 0.6667, 0.8333, 0.1822], ["C", 0.5, 1.0, 0.1822], ["C", 0.6667, 0.3333, 0.1822], ["C", 0.8333, 0.6667, 0.1822], ["C", 0.8333, 0.1667, 0.1822], ["Si", 1.0, 0.5, 0.2244], ["Si", 0.1667, 0.8333, 0.2244], ["Si", 0.0, 0.0, 0.2244], ["Si", 0.1667, 0.3333, 0.2244], ["Si", 0.3333, 0.6667, 0.2244], ["Si", 0.3333, 0.1667, 0.2244], ["Si", 0.5, 0.5, 0.2244], ["Si", 0.6667, 0.8333, 0.2244], ["Si", 0.5, 1.0, 0.2244], ["Si", 0.6667, 0.3333, 0.2244], ["Si", 0.8333, 0.6667, 0.2244], ["Si", 0.8333, 0.1667, 0.2244], ["C", 0.1667, 0.6667, 0.2384], ["C", 0.3333, 0.0, 0.2384], ["C", 0.1667, 0.1667, 0.2384], ["C", 0.3333, 0.5, 0.2384], ["C", 0.5, 0.8333, 0.2384], ["C", 0.5, 0.3333, 0.2384], ["C", 0.6667, 0.6667, 0.2384], ["C", 0.8333, 0.0, 0.2384], ["C", 0.6667, 0.1667, 0.2384], ["C", 0.8333, 0.5, 0.2384], ["C", 0.0, 0.8333, 0.2384], ["C", 0.0, 0.3333, 0.2384], ["H", 0.1667, 0.6667, 0.2622], ["H", 0.3333, 0.0, 0.2622], ["H", 0.1667, 0.1667, 0.2622], ["H", 0.3333, 0.5, 0.2622], ["H", 0.5, 0.8333, 0.2622], ["H", 0.5, 0.3333, 0.2622], ["H", 0.6667, 0.6667, 0.2622], ["H", 0.8333, 0.0, 0.2622], ["H", 0.6667, 0.1667, 0.2622], ["H", 0.8333, 0.5, 0.2622], ["H", 0.0, 0.8333, 0.2622], ["H", 0.0, 0.3333, 0.2622], ["Zr", 0.4585, 0.5961, 0.9336], ["O", 0.681, 0.8278, 0.86], ["O", 0.6478, 0.3138, 0.6479], ["O", 0.989, 0.0093, 0.6476], ["Zr", 0.5152, 0.9087, 0.9482], ["O", 0.4865, 0.4875, 0.6468], ["O", 0.4868, 0.3264, 0.8263], ["O", 0.9581, 0.4744, 0.7708], ["Zr", 0.9928, 0.799, 0.937], ["Zr", 0.5003, 0.8135, 0.6756], ["Zr", 0.8896, 0.0583, 0.7807], ["O", 0.4171, 0.677, 0.8893], ["O", 0.7215, 0.2449, 0.6968], ["Si", 0.7535, 0.126, 0.7126], ["Si", 0.0637, 0.2005, 0.7103], ["O", 0.0714, 0.483, 0.8487], ["N", 0.9945, 0.4802, 0.7054], ["O", 0.5595, 0.1395, 0.868], ["Zr", 0.5503, 0.3968, 0.7408], ["O", 0.0206, 0.9547, 0.8579], ["O", 0.5146, 0.1606, 0.7357], ["O", 0.6585, 0.8504, 0.9631], ["O", 0.2938, 0.7226, 0.6993], ["O", 0.6529, 0.6599, 0.9171], ["Si", 0.0493, 0.5421, 0.7405], ["O", 0.1228, 0.8258, 0.8933], ["O", 0.7619, 0.3626, 0.8268], ["O", 0.8296, 0.1755, 0.9633], ["O", 0.7875, 0.2559, 0.9042], ["N", 0.5162, 0.0992, 0.9297], ["O", 0.2191, 0.0999, 0.8981], ["O", 0.9212, 0.6665, 0.8421], ["Zr", 0.9546, 0.3361, 0.9332], ["O", 0.1755, 0.363, 0.6454], ["N", 0.3614, 0.6996, 0.9595], ["N", 0.8886, 0.0975, 0.6988], ["O", 0.4894, 0.9944, 0.65], ["N", 0.3523, 0.3737, 0.7648], ["O", 0.3371, 0.4195, 0.8471], ["Zr", 0.0032, 0.6167, 0.8767], ["Zr", 0.8374, 0.7972, 0.8398], ["Si", 0.2652, 0.8187, 0.7244], ["Si", 0.2035, 0.3924, 0.7603], ["N", 0.8475, 0.1784, 0.6463], ["N", 0.4609, 0.3091, 0.6996], ["O", 0.9865, 0.4872, 0.9641], ["Zr", 0.2678, 0.2776, 0.8062], ["N", 0.3555, 0.2009, 0.9601], ["O", 0.3254, 0.4139, 0.9134], ["O", 0.6265, 0.5214, 0.869], ["Zr", 0.1817, 0.1911, 0.9333], ["O", 0.6306, 0.3562, 0.7775], ["O", 0.1988, 0.5284, 0.7461], ["Si", 0.5415, 0.8266, 0.8734], ["O", 0.1523, 0.3848, 0.7956], ["O", 0.1878, 0.3668, 0.6998], ["O", 0.0609, 0.2635, 0.9044], ["Zr", 0.3301, 0.3253, 0.6716], ["O", 0.009, 0.5065, 0.6458], ["Si", 0.1658, 0.9741, 0.8736], ["Zr", 0.1586, 0.5203, 0.6769], ["O", 0.9164, 0.8353, 0.7022], ["N", 0.823, 0.6382, 0.6522], ["O", 0.1519, 0.8347, 0.6471], ["O", 0.1417, 0.3286, 0.9628], ["N", 0.5152, 0.1028, 0.8086], ["O", 0.2766, 0.9533, 0.704], ["Zr", 0.7232, 0.679, 0.6874], ["O", 0.5927, 0.9818, 0.7061], ["N", 0.8598, 0.5966, 0.9069], ["O", 0.3192, 0.1526, 0.6481], ["O", 0.7741, 0.1462, 0.7485], ["O", 0.6403, 0.9105, 0.775], ["Zr", 0.9517, 0.392, 0.8116], ["O", 0.6023, 0.9555, 0.9004], ["O", 0.6376, 0.6166, 0.7461], ["O", 0.3338, 0.6678, 0.6462], ["Si", 0.6078, 0.289, 0.8103], ["N", 0.7018, 0.8666, 0.6524], ["Zr", 0.0928, 0.9259, 0.6792], ["O", 0.656, 0.3301, 0.9661], ["Si", 0.8514, 0.0401, 0.6608], ["O", 0.5683, 0.3718, 0.9167], ["O", 0.7319, 0.511, 0.707], ["O", 0.152, 0.1254, 0.6975], ["Si", 0.5111, 0.4767, 0.8431], ["O", 0.105, 0.7164, 0.7382], ["Si", 0.5183, 0.2496, 0.943], ["Zr", 0.2025, 0.4491, 0.8824], ["O", 0.871, 0.178, 0.8099], ["O", 0.841, 0.6771, 0.9654], ["Si", 0.4536, 0.0248, 0.8429], ["O", 0.1537, 0.8216, 0.9627], ["N", 0.0229, 0.9996, 0.9568], ["O", 0.5015, 0.5053, 0.9667], ["O", 0.0628, 0.2313, 0.7463], ["Si", 0.6813, 0.5338, 0.9042], ["Zr", 0.5515, 0.0431, 0.7655], ["Zr", 0.633, 0.7223, 0.7807], ["O", 0.1002, 0.527, 0.9062], ["Si", 0.6235, 0.1267, 0.8998], ["O", 0.2894, 0.997, 0.849], ["Zr", 0.8253, 0.4517, 0.6752], ["Zr", 0.4951, 0.1443, 0.6891], ["N", 0.834, 0.8519, 0.7965], ["O", 0.5282, 0.6672, 0.6949], ["O", 0.3736, 0.8691, 0.7522], ["O", 0.5838, 0.607, 0.8192], ["O", 0.4596, 0.8763, 0.8487], ["O", 0.0953, 0.1071, 0.7968]]}, "structure_after_r2scan": {"lattice_angstrom": [[9.228, 5.328, 0.0], [-9.228, 5.328, 0.0], [0.0, 0.0, 44.89]], "sites_fractional": [["Si", 0.0006, 0.4989, 0.6087], ["Si", 0.164, 0.8317, 0.6107], ["Si", 0.9981, 0.9993, 0.6091], ["Si", 0.1656, 0.3375, 0.609], ["Si", 0.3338, 0.6656, 0.6091], ["Si", 0.3321, 0.1619, 0.6101], ["Si", 0.4985, 0.4979, 0.6105], ["Si", 0.6738, 0.8366, 0.6121], ["Si", 0.4989, 0.9987, 0.6123], ["Si", 0.6616, 0.3265, 0.6109], ["Si", 0.8314, 0.6593, 0.6138], ["Si", 0.8339, 0.1691, 0.6095], ["C", 0.1672, 0.6673, 0.5963], ["C", 0.3326, 0.9971, 0.5969], ["C", 0.1666, 0.167, 0.5972], ["C", 0.3346, 0.5006, 0.5954], ["C", 0.503, 0.8338, 0.5979], ["C", 0.4977, 0.3306, 0.5966], ["C", 0.6675, 0.6659, 0.5983], ["C", 0.834, 0.9999, 0.5954], ["C", 0.6631, 0.1633, 0.5964], ["C", 0.8309, 0.4956, 0.5971], ["C", 0.9966, 0.8305, 0.5973], ["C", 0.0004, 0.3348, 0.5949], ["Si", 0.1667, 0.6669, 0.5543], ["Si", 0.3336, 0.9996, 0.5547], ["Si", 0.1666, 0.1667, 0.5545], ["Si", 0.3338, 0.5003, 0.554], ["Si", 0.5013, 0.8339, 0.555], ["Si", 0.4997, 0.3326, 0.5546], ["Si", 0.6672, 0.6669, 0.5554], ["Si", 0.8329, 0.9993, 0.5541], ["Si", 0.6655, 0.1658, 0.5546], ["Si", 0.8324, 0.499, 0.5548], ["Si", 0.9985, 0.8322, 0.5549], ["Si", 0.9999, 0.3337, 0.5538], ["C", 0.1667, 0.5, 0.5405], ["C", 0.3333, 0.8333, 0.5405], ["C", 0.1667, 1.0, 0.5405], ["C", 0.3333, 0.3333, 0.5405], ["C", 0.5, 0.6667, 0.5405], ["C", 0.5, 0.1667, 0.5405], ["C", 0.6667, 0.5, 0.5405], ["C", 0.8333, 0.8333, 0.5405], ["C", 0.6667, 1.0, 0.5405], ["C", 0.8333, 0.3333, 0.5405], ["C", 0.0, 0.6667, 0.5405], ["C", 0.0, 0.1667, 0.5405], ["Si", 0.1667, 0.5, 0.4983], ["Si", 0.3333, 0.8333, 0.4983], ["Si", 0.1667, 1.0, 0.4983], ["Si", 0.3333, 0.3333, 0.4983], ["Si", 0.5, 0.6667, 0.4983], ["Si", 0.5, 0.1667, 0.4983], ["Si", 0.6667, 0.5, 0.4983], ["Si", 0.8333, 0.8333, 0.4983], ["Si", 0.6667, 1.0, 0.4983], ["Si", 0.8333, 0.3333, 0.4983], ["Si", 0.0, 0.6667, 0.4983], ["Si", 0.0, 0.1667, 0.4983], ["C", 0.1667, 0.6667, 0.4842], ["C", 0.3333, 0.0, 0.4842], ["C", 0.1667, 0.1667, 0.4842], ["C", 0.3333, 0.5, 0.4842], ["C", 0.5, 0.8333, 0.4842], ["C", 0.5, 0.3333, 0.4842], ["C", 0.6667, 0.6667, 0.4842], ["C", 0.8333, 0.0, 0.4842], ["C", 0.6667, 0.1667, 0.4842], ["C", 0.8333, 0.5, 0.4842], ["C", 0.0, 0.8333, 0.4842], ["C", 0.0, 0.3333, 0.4842], ["Si", 0.1667, 0.6667, 0.4422], ["Si", 0.3333, 0.0, 0.4422], ["Si", 0.1667, 0.1667, 0.4422], ["Si", 0.3333, 0.5, 0.4422], ["Si", 0.5, 0.8333, 0.4422], ["Si", 0.5, 0.3333, 0.4422], ["Si", 0.6667, 0.6667, 0.4422], ["Si", 0.8333, 0.0, 0.4422], ["Si", 0.6667, 0.1667, 0.4422], ["Si", 0.8333, 0.5, 0.4422], ["Si", 0.0, 0.8333, 0.4422], ["Si", 0.0, 0.3333, 0.4422], ["C", 1.0, 0.5, 0.4283], ["C", 0.1667, 0.8333, 0.4283], ["C", 0.0, 0.0, 0.4283], ["C", 0.1667, 0.3333, 0.4283], ["C", 0.3333, 0.6667, 0.4283], ["C", 0.3333, 0.1667, 0.4283], ["C", 0.5, 0.5, 0.4283], ["C", 0.6667, 0.8333, 0.4283], ["C", 0.5, 1.0, 0.4283], ["C", 0.6667, 0.3333, 0.4283], ["C", 0.8333, 0.6667, 0.4283], ["C", 0.8333, 0.1667, 0.4283], ["Si", 1.0, 0.5, 0.3861], ["Si", 0.1667, 0.8333, 0.3861], ["Si", 0.0, 0.0, 0.3861], ["Si", 0.1667, 0.3333, 0.3861], ["Si", 0.3333, 0.6667, 0.3861], ["Si", 0.3333, 0.1667, 0.3861], ["Si", 0.5, 0.5, 0.3861], ["Si", 0.6667, 0.8333, 0.3861], ["Si", 0.5, 1.0, 0.3861], ["Si", 0.6667, 0.3333, 0.3861], ["Si", 0.8333, 0.6667, 0.3861], ["Si", 0.8333, 0.1667, 0.3861], ["C", 0.1667, 0.6667, 0.3721], ["C", 0.3333, 0.0, 0.3721], ["C", 0.1667, 0.1667, 0.3721], ["C", 0.3333, 0.5, 0.3721], ["C", 0.5, 0.8333, 0.3721], ["C", 0.5, 0.3333, 0.3721], ["C", 0.6667, 0.6667, 0.3721], ["C", 0.8333, 0.0, 0.3721], ["C", 0.6667, 0.1667, 0.3721], ["C", 0.8333, 0.5, 0.3721], ["C", 0.0, 0.8333, 0.3721], ["C", 0.0, 0.3333, 0.3721], ["H", 0.1667, 0.6667, 0.3482], ["H", 0.3333, 0.0, 0.3482], ["H", 0.1667, 0.1667, 0.3482], ["H", 0.3333, 0.5, 0.3482], ["H", 0.5, 0.8333, 0.3482], ["H", 0.5, 0.3333, 0.3482], ["H", 0.6667, 0.6667, 0.3482], ["H", 0.8333, 0.0, 0.3482], ["H", 0.6667, 0.1667, 0.3482], ["H", 0.8333, 0.5, 0.3482], ["H", 0.0, 0.8333, 0.3482], ["H", 0.0, 0.3333, 0.3482], ["Si", 0.997, 0.4966, 0.9994], ["Si", 0.1622, 0.8273, 0.9989], ["Si", 0.0034, 0.9972, 0.9959], ["Si", 0.1613, 0.3318, 0.9991], ["Si", 0.3323, 0.6659, 0.9973], ["Si", 0.3365, 0.1744, 0.998], ["Si", 0.4994, 0.4992, 0.0021], ["Si", 0.6729, 0.8364, 0.9997], ["Si", 0.5001, 0.0045, 0.0085], ["Si", 0.6659, 0.3367, 0.0018], ["Si", 0.8338, 0.667, 0.0008], ["Si", 0.8348, 0.1658, 0.9997], ["C", 0.1669, 0.6648, 0.0129], ["C", 0.33, 0.0004, 0.0126], ["C", 0.1668, 0.1667, 0.0123], ["C", 0.3303, 0.5001, 0.0133], ["C", 0.501, 0.8352, 0.0129], ["C", 0.4997, 0.3335, 0.0156], ["C", 0.667, 0.6687, 0.0142], ["C", 0.8377, 0.0006, 0.013], ["C", 0.6691, 0.169, 0.0148], ["C", 0.8335, 0.5005, 0.0144], ["C", 0.0014, 0.8338, 0.014], ["C", 0.998, 0.3321, 0.0145], ["Si", 0.1661, 0.6653, 0.0553], ["Si", 0.3315, 0.0001, 0.0564], ["Si", 0.1664, 0.1667, 0.0549], ["Si", 0.3312, 0.4995, 0.0555], ["Si", 0.4999, 0.8331, 0.0568], ["Si", 0.4993, 0.3334, 0.0566], ["Si", 0.6677, 0.6676, 0.0561], ["Si", 0.8357, 0.0001, 0.0553], ["Si", 0.668, 0.1676, 0.0572], ["Si", 0.8336, 0.5005, 0.0561], ["Si", 0.0001, 0.8336, 0.0556], ["Si", 0.0, 0.3329, 0.0559], ["C", 0.1667, 0.5, 0.07], ["C", 0.3333, 0.8333, 0.07], ["C", 0.1667, 1.0, 0.07], ["C", 0.3333, 0.3333, 0.07], ["C", 0.5, 0.6667, 0.07], ["C", 0.5, 0.1667, 0.07], ["C", 0.6667, 0.5, 0.07], ["C", 0.8333, 0.8333, 0.07], ["C", 0.6667, 1.0, 0.07], ["C", 0.8333, 0.3333, 0.07], ["C", 0.0, 0.6667, 0.07], ["C", 0.0, 0.1667, 0.07], ["Si", 0.1667, 0.5, 0.1122], ["Si", 0.3333, 0.8333, 0.1122], ["Si", 0.1667, 1.0, 0.1122], ["Si", 0.3333, 0.3333, 0.1122], ["Si", 0.5, 0.6667, 0.1122], ["Si", 0.5, 0.1667, 0.1122], ["Si", 0.6667, 0.5, 0.1122], ["Si", 0.8333, 0.8333, 0.1122], ["Si", 0.6667, 1.0, 0.1122], ["Si", 0.8333, 0.3333, 0.1122], ["Si", 0.0, 0.6667, 0.1122], ["Si", 0.0, 0.1667, 0.1122], ["C", 0.1667, 0.6667, 0.1262], ["C", 0.3333, 0.0, 0.1262], ["C", 0.1667, 0.1667, 0.1262], ["C", 0.3333, 0.5, 0.1262], ["C", 0.5, 0.8333, 0.1262], ["C", 0.5, 0.3333, 0.1262], ["C", 0.6667, 0.6667, 0.1262], ["C", 0.8333, 0.0, 0.1262], ["C", 0.6667, 0.1667, 0.1262], ["C", 0.8333, 0.5, 0.1262], ["C", 0.0, 0.8333, 0.1262], ["C", 0.0, 0.3333, 0.1262], ["Si", 0.1667, 0.6667, 0.1683], ["Si", 0.3333, 0.0, 0.1683], ["Si", 0.1667, 0.1667, 0.1683], ["Si", 0.3333, 0.5, 0.1683], ["Si", 0.5, 0.8333, 0.1683], ["Si", 0.5, 0.3333, 0.1683], ["Si", 0.6667, 0.6667, 0.1683], ["Si", 0.8333, 0.0, 0.1683], ["Si", 0.6667, 0.1667, 0.1683], ["Si", 0.8333, 0.5, 0.1683], ["Si", 0.0, 0.8333, 0.1683], ["Si", 0.0, 0.3333, 0.1683], ["C", 1.0, 0.5, 0.1822], ["C", 0.1667, 0.8333, 0.1822], ["C", 0.0, 0.0, 0.1822], ["C", 0.1667, 0.3333, 0.1822], ["C", 0.3333, 0.6667, 0.1822], ["C", 0.3333, 0.1667, 0.1822], ["C", 0.5, 0.5, 0.1822], ["C", 0.6667, 0.8333, 0.1822], ["C", 0.5, 1.0, 0.1822], ["C", 0.6667, 0.3333, 0.1822], ["C", 0.8333, 0.6667, 0.1822], ["C", 0.8333, 0.1667, 0.1822], ["Si", 1.0, 0.5, 0.2244], ["Si", 0.1667, 0.8333, 0.2244], ["Si", 0.0, 0.0, 0.2244], ["Si", 0.1667, 0.3333, 0.2244], ["Si", 0.3333, 0.6667, 0.2244], ["Si", 0.3333, 0.1667, 0.2244], ["Si", 0.5, 0.5, 0.2244], ["Si", 0.6667, 0.8333, 0.2244], ["Si", 0.5, 1.0, 0.2244], ["Si", 0.6667, 0.3333, 0.2244], ["Si", 0.8333, 0.6667, 0.2244], ["Si", 0.8333, 0.1667, 0.2244], ["C", 0.1667, 0.6667, 0.2384], ["C", 0.3333, 0.0, 0.2384], ["C", 0.1667, 0.1667, 0.2384], ["C", 0.3333, 0.5, 0.2384], ["C", 0.5, 0.8333, 0.2384], ["C", 0.5, 0.3333, 0.2384], ["C", 0.6667, 0.6667, 0.2384], ["C", 0.8333, 0.0, 0.2384], ["C", 0.6667, 0.1667, 0.2384], ["C", 0.8333, 0.5, 0.2384], ["C", 0.0, 0.8333, 0.2384], ["C", 0.0, 0.3333, 0.2384], ["H", 0.1667, 0.6667, 0.2622], ["H", 0.3333, 0.0, 0.2622], ["H", 0.1667, 0.1667, 0.2622], ["H", 0.3333, 0.5, 0.2622], ["H", 0.5, 0.8333, 0.2622], ["H", 0.5, 0.3333, 0.2622], ["H", 0.6667, 0.6667, 0.2622], ["H", 0.8333, 0.0, 0.2622], ["H", 0.6667, 0.1667, 0.2622], ["H", 0.8333, 0.5, 0.2622], ["H", 0.0, 0.8333, 0.2622], ["H", 0.0, 0.3333, 0.2622], ["Zr", 0.4409, 0.5674, 0.9327], ["O", 0.6722, 0.8085, 0.8604], ["O", 0.6506, 0.3124, 0.6475], ["O", 0.9868, 0.0023, 0.6474], ["Zr", 0.5187, 0.8899, 0.9458], ["O", 0.4864, 0.4849, 0.6469], ["O", 0.485, 0.3115, 0.8249], ["O", 0.957, 0.4607, 0.7705], ["Zr", 0.9934, 0.791, 0.9364], ["Zr", 0.4995, 0.8062, 0.6753], ["Zr", 0.8802, 0.0402, 0.7792], ["O", 0.4088, 0.6587, 0.89], ["O", 0.7183, 0.2381, 0.696], ["Si", 0.7514, 0.1196, 0.7116], ["Si", 0.0613, 0.1896, 0.7094], ["O", 0.0626, 0.4587, 0.8488], ["N", 0.9959, 0.4718, 0.7052], ["O", 0.5462, 0.1179, 0.8704], ["Zr", 0.544, 0.3737, 0.7407], ["O", 0.0107, 0.931, 0.8578], ["O", 0.5064, 0.1453, 0.7332], ["O", 0.6659, 0.8507, 0.9634], ["O", 0.2938, 0.7133, 0.6998], ["O", 0.6345, 0.634, 0.9165], ["Si", 0.0515, 0.5312, 0.7405], ["O", 0.1189, 0.799, 0.892], ["O", 0.7585, 0.3463, 0.8271], ["O", 0.8271, 0.168, 0.9637], ["O", 0.7834, 0.2397, 0.9044], ["N", 0.5193, 0.0841, 0.9332], ["O", 0.1948, 0.0609, 0.9008], ["O", 0.917, 0.6462, 0.8414], ["Zr", 0.9531, 0.3262, 0.9338], ["O", 0.1759, 0.3584, 0.6453], ["N", 0.364, 0.6942, 0.9593], ["N", 0.8859, 0.0898, 0.6981], ["O", 0.4892, 0.9903, 0.6493], ["N", 0.3429, 0.3468, 0.7647], ["O", 0.329, 0.3957, 0.8472], ["Zr", 0.9915, 0.5914, 0.8761], ["Zr", 0.8268, 0.7726, 0.8395], ["Si", 0.2648, 0.811, 0.7245], ["Si", 0.1985, 0.373, 0.7602], ["N", 0.8468, 0.1734, 0.6462], ["N", 0.4608, 0.3023, 0.6991], ["O", 0.9874, 0.482, 0.9637], ["Zr", 0.2594, 0.2512, 0.8056], ["N", 0.3531, 0.1918, 0.9601], ["O", 0.3171, 0.3878, 0.9117], ["O", 0.6212, 0.502, 0.8684], ["Zr", 0.1727, 0.1727, 0.9339], ["O", 0.6232, 0.3092, 0.7763], ["O", 0.1982, 0.5131, 0.7468], ["Si", 0.5322, 0.8052, 0.8734], ["O", 0.147, 0.363, 0.7956], ["O", 0.1858, 0.357, 0.6998], ["O", 0.0502, 0.242, 0.9047], ["Zr", 0.3301, 0.3192, 0.6713], ["O", 0.0089, 0.5019, 0.6458], ["Si", 0.1539, 0.9475, 0.8736], ["Zr", 0.1591, 0.513, 0.6762], ["O", 0.9066, 0.8259, 0.7027], ["N", 0.8285, 0.6381, 0.6519], ["O", 0.1529, 0.8328, 0.6468], ["O", 0.1416, 0.3229, 0.9624], ["N", 0.5112, 0.0809, 0.8106], ["O", 0.2695, 0.9406, 0.7035], ["Zr", 0.7188, 0.6685, 0.6862], ["O", 0.5913, 0.976, 0.7047], ["N", 0.8527, 0.5839, 0.9067], ["O", 0.3258, 0.1526, 0.6476], ["O", 0.7717, 0.1395, 0.7474], ["O", 0.6385, 0.9003, 0.7726], ["Zr", 0.9469, 0.3737, 0.8105], ["O", 0.5936, 0.9357, 0.901], ["O", 0.6278, 0.5896, 0.7494], ["O", 0.3328, 0.6633, 0.646], ["Si", 0.6036, 0.2659, 0.8109], ["N", 0.6993, 0.8607, 0.6517], ["Zr", 0.0826, 0.9107, 0.6793], ["O", 0.6548, 0.3266, 0.9661], ["Si", 0.849, 0.0334, 0.6602], ["O", 0.5624, 0.3492, 0.9156], ["O", 0.7299, 0.5043, 0.7064], ["O", 0.1488, 0.1142, 0.6965], ["Si", 0.5035, 0.457, 0.8426], ["O", 0.107, 0.7055, 0.7391], ["Si", 0.5157, 0.2377, 0.9438], ["Zr", 0.1885, 0.4213, 0.8811], ["O", 0.8614, 0.1603, 0.8083], ["O", 0.8413, 0.6737, 0.9648], ["Si", 0.4449, 0.0056, 0.8441], ["O", 0.1531, 0.8159, 0.9625], ["N", 0.0185, 0.989, 0.9574], ["O", 0.4975, 0.4945, 0.9666], ["O", 0.0572, 0.2154, 0.7457], ["Si", 0.6734, 0.5149, 0.9038], ["Zr", 0.5526, 0.0415, 0.7651], ["Zr", 0.6212, 0.7074, 0.781], ["O", 0.0968, 0.5073, 0.9059], ["Si", 0.6192, 0.1121, 0.9014], ["O", 0.2825, 0.9847, 0.8495], ["Zr", 0.826, 0.4451, 0.6754], ["Zr", 0.4915, 0.1339, 0.6866], ["N", 0.8223, 0.833, 0.797], ["O", 0.5277, 0.6619, 0.6954], ["O", 0.3758, 0.8665, 0.7519], ["O", 0.5734, 0.5906, 0.8196], ["O", 0.4468, 0.8549, 0.8501], ["O", 0.0842, 0.0842, 0.7959]]}, "definitions": "The barrier for holes is the channel's valence edge less the insulator's, and that for electrons is the insulator's conduction edge less the channel's. By our own rule, the glass's valence edge passes over one filled level for every 20 anions, which in oxides usually puts it 0.2 to 0.7 eV under the highest, and with nitrogen can put it further. Its conduction edge passes over up to as many empty levels that are spread over fewer than ten atoms.", "run_times": ["r²SCAN and HSE06 on the channel's crystal (8 atoms): 8 s on 16 vCPUs (Intel Xeon).", "melt, quench and vibrations of the glass with PET-MAD, 6 runs (107 atoms): 1,816 to 1,917 s each on 4 vCPUs (AMD EPYC).", "r²SCAN relaxation of the glass in the DFT code, 6 runs (107 atoms): 194 to 818 s each on 16 vCPUs (Intel Xeon).", "levels of the glass in the DFT code, once with HSE06 and twice with dielectric-dependent PBE0, 6 runs (107 atoms): 293 to 1,226 s each on 16 vCPUs (Intel Xeon).", "melt and quench of the insulator on the channel with PET-MAD, 10 runs (278 atoms): 1,260 to 1,897 s each on 16 vCPUs (AMD EPYC).", "r²SCAN relaxation of the stack in the DFT code, 10 runs (374 atoms): 201 to 649 s each on 16 vCPUs (Intel Xeon)."]}